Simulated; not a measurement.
{"film": "amorphous InGaZnO₄", "defect": "one added H", "method": "Plane-wave PAW DFT in VASP 6.6.1, with the potentials In_d, Ga_d_GW, Zn, O and H, at 450 eV, in a periodic amorphous cell of about 72 metal atoms, made self-consistent at the one k-point (¼, ¼, ¼). Each run begins with a rough one in PBEsol, which in a charged cell gives a BRMIX warning, as it starts from neutral atoms. Every run is a single point at a structure that r²SCAN relaxed in our DFT code, in a cell that a learned potential had quenched. A defect's structure is a minimum from a search about one site. It needn't be the lowest there, nor its charge the stable one. The cell has one defect for about 100 O, and a uniform background cancels any charge. Its O are matched to the perfect film's by the least movement, which also names any vacant site, and a distance from the defect is from the nearest of that site and its H. r²SCAN and LAK are meta-GGAs, and HSE06 is a screened hybrid. A quadrupole coupling, as NMR sees it, is C_Q = eQV_zz/h, where V_zz is the largest principal value in size of the electric field gradient at the nucleus, with the atoms at rest and no spin. η is that tensor's asymmetry, from 0 to 1, and near 1 the sign of C_Q means little. Q is 2.85783 for ²H, −25.58 for ¹⁷O, 772 for ¹¹⁵In, 107 for ⁷¹Ga and 122 for ⁶⁷Zn, in mb (Pyykkö, Mol. Phys. 116, 1328, 2018), the last good to 8%. The cores are frozen, so their polarisation is left out. The atoms described are any H, any hydroxyl's O, the nearest metal to any H on metal and, where electrons are trapped, the nearby metal or pair of metals whose spheres gain most s electrons in r²SCAN. Beside an H, those must also match the metals that hold the electrons in our DFT code. If that leaves no O or no metal, the most changed one is added, which is that within 4 Å whose 1s level the defect moves most, up or down. In, Ga and Zn count as bonded to O within 2.65, 2.35 and 2.5 Å, and to H within 2.45, 2.2 and 2.25, and H to O within 1.3.", "film's_making": "The film is modelled by 8 cubic, periodic and stoichiometric cells of 168 atoms, with no surface and no hydrogen of their own. A learned potential cooled each from a melt, at 10 K/ps from 1,900 to 700 K, at no pressure. r²SCAN relaxed the cells to zero pressure, though a cube keeps a shear stress of about 1 GPa, and aged them: it put a vacancy (neutral, and +2) or a proton at each O, or a hydride beside each metal atom, relaxed, undid that and relaxed again, and kept any form that was over 0.04 eV lower with no O–O or metal–metal bond. A wider search can still find lower ones. A sputtered or ALD film isn't made so, and its structure may differ.", "known_errors": "Against PySCF's r²SCAN with all electrons in 11 small molecules, the gradients at In, Ga and Zn were on average 10 to 12% too small with the usual potentials, and 2 to 4% with semicore ones, which free the next s and p shells. With either they were about 4% too small at O, and 3% too large at H. In four cells of amorphous InGaZnO₄, semicore potentials raised In's by 10%, Ga's by 9% and Zn's by 4%. No value here is corrected for that. In five defects' cells with the usual potentials, a cutoff of 600 eV or four k-points moved an element's in r²SCAN by under 1% on average. No larger cell was tried, and no second code has repeated a film.", "lab_check": "Against seven measured couplings of Zn, Ga and O in crystalline oxides and hydroxides, r²SCAN's median miss was 20%, which misses our bar of 15%, LAK's 20% and HSE06's 18%. r²SCAN's were 20 to 26% too small at three Ga, 43% at the one Zn, and up to 17% too large at three O. With semicore potentials, which we tried afterwards, its median miss was 18%. We found none at In or H, or in a film.", "series": "Quadrupole couplings: added H atoms in amorphous InGaZnO₄", "cell": {"name": "cell 8, site 121", "atoms_with_no_defect": "In24 Ga24 Zn24 O96", "side_Å": 12.92, "film's_density_g/cm³": 5.84}, "charge": "−1", "hydrogen_is": "H on metal", "atoms_within_4_Å_of_the_defect_or_described_below,_by_their_numbers_in_this_cell,_xyz_in_Å": "H 168: 0.00 0.00 0.00; In 16: 1.07 1.36 0.44; Zn 70: -1.38 -1.37 0.40; O 94: 1.55 -1.07 2.02; O 73: -1.65 -0.54 2.18; O 76: 1.90 0.96 -1.82; O 121: -0.12 -2.81 0.23; Ga 33: -1.71 1.32 1.89; O 124: -2.29 1.76 0.15; O 83: 0.04 1.88 2.25; O 99: -1.03 1.32 -2.50; Ga 27: 1.55 -2.49 0.78; O 75: -2.17 -1.77 -1.37; O 119: 0.36 3.05 -0.58; Ga 24: -1.40 2.63 -1.24; O 140: 2.50 -2.09 -0.76; Zn 66: 0.03 -0.99 3.26; Ga 44: 3.12 -0.41 -1.53; In 13: 0.68 0.34 -3.51; In 1: -2.42 -0.22 -2.79; O 115: 2.79 2.02 1.45; O 118: 3.88 -0.08 0.20; Zn 63: -0.84 -3.48 -1.54; O 97: -0.64 -1.21 -3.66", "about_this_form": ["This form came from a search for H on metal, which usually isn't the lowest at this charge: in r²SCAN a hydroxyl beside a metal–metal bond is often lower.", "The film doesn't go back once this defect is undone, so its changes include a lasting rearrangement."], "nuclei": [{"nucleus": "²H of atom 168", "is": "an H on metal", "neighbours_(and_how_many_O_each_metal_has)": "In at 1.79 Å (4 O), Zn at 1.99 Å (4 O); nearest O at 2.77 and 2.79 Å", "C_Q_MHz": {"r²SCAN": 0.06, "LAK": 0.062, "HSE06": 0.062}, "η": {"r²SCAN": 0.09, "LAK": 0.1, "HSE06": 0.09}}, {"nucleus": "¹⁷O of atom 76", "is": "the most changed O within 4 Å", "neighbours_(and_how_many_O_each_metal_has)": "Ga at 1.85 Å (5 O), In at 2.18 Å (6 O), In at 2.27 Å (6 O), In at 2.45 Å (4 O)", "from_the_defect_Å": 2.81, "in_the_perfect_film": "Ga at 1.82 Å (5 O), In at 2.12 Å (5 O), In at 2.19 Å (5 O)", "moved_from_there_Å": 0.7, "in_the_perfect_film_in_r²SCAN": {"C_Q_MHz": 4.86, "η": 0.34}, "C_Q_MHz": {"r²SCAN": -2.93, "LAK": -2.82, "HSE06": -3.03}, "η": {"r²SCAN": 0.44, "LAK": 0.43, "HSE06": 0.45}}, {"nucleus": "¹¹⁵In of atom 16", "is": "the nearest metal to an H on metal", "neighbours": "O at 2.09, 2.10, 2.14 and 2.45 Å; H at 1.79 Å; nearest metal Ga at 3.14 Å", "from_the_defect_Å": 1.79, "in_the_perfect_film": "O at 2.11, 2.12, 2.12, 2.12 and 2.28 Å; nearest metal Ga at 2.95 Å", "moved_from_there_Å": 0.12, "in_the_perfect_film_in_r²SCAN": {"C_Q_MHz": 233, "η": 0.88}, "C_Q_MHz": {"r²SCAN": -284, "LAK": -284, "HSE06": -299}, "η": {"r²SCAN": 0.47, "LAK": 0.47, "HSE06": 0.47}}], "other_atoms_within_4_Å": {"columns": "the atom (and its neighbours), its distance from the defect in Å, C_Q in MHz in the perfect film in r²SCAN, the same here in r²SCAN, LAK and HSE06, and η here in r²SCAN", "rows": ["Zn 70 (4 O and 1 H, was 4 O) 1.99 28.0 22.0 22.1 22.5 0.57", "O 94 (InGaZn) 2.77 3.36 4.95 4.63 5.13 0.28", "O 73 (GaZn3) 2.79 -2.62 -2.98 -2.88 -3.09 0.59", "O 121 (GaZn2) 2.82 4.54 3.66 3.34 3.80 0.88", "Ga 33 (4 O) 2.88 -16.3 13.4 13.3 13.7 0.74", "O 124 (Ga3, was InGa2) 2.89 -4.28 5.21 4.88 5.42 0.67", "O 83 (InGaZn) 2.93 4.37 5.25 4.95 5.41 0.81", "O 99 (In2Ga) 3.01 5.67 5.57 5.18 5.83 0.45", "Ga 27 (4 O) 3.03 -15.5 -13.0 -13.0 -13.6 0.43", "O 75 (In2Zn2) 3.12 1.29 1.30 1.25 1.37 0.38", "O 119 (InGa2) 3.12 -4.01 5.88 5.52 6.11 0.65", "Ga 24 (4 O) 3.23 21.8 14.8 15.1 15.1 0.26", "O 140 (Ga3) 3.35 3.20 3.96 3.70 4.13 0.50", "Zn 66 (4 O) 3.41 16.7 -18.1 -18.2 -18.6 0.73", "Ga 44 (5 O) 3.50 29.0 22.8 23.0 23.5 0.57", "In 13 (6 O, was 5 O) 3.59 -294 -286 -283 -302 0.56", "In 1 (6 O) 3.70 -148 -140 -139 -148 0.73", "O 115 (In3Zn) 3.74 -1.91 -2.47 -2.30 -2.60 0.59", "O 118 (In2Ga2) 3.88 2.43 2.40 2.31 2.49 0.49", "Zn 63 (5 O) 3.90 -16.8 -10.3 -10.6 -10.6 0.78", "O 97 (In2Ga) 3.91 -5.01 -5.17 -4.86 -5.38 0.65"]}, "run_times": ["r²SCAN ground state, with core levels and field gradients, in VASP, 2 runs (168 to 169 atoms): 492 to 663 s each on 16 vCPUs (AMD EPYC).", "LAK ground state, with core levels and field gradients, in VASP (169 atoms): 1,549 s on 16 vCPUs (AMD EPYC).", "HSE06 ground state, with core levels and field gradients, in VASP (169 atoms): 2,580 s on 16 vCPUs (AMD EPYC)."]}